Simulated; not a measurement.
{"formula": "Hf4NiGa", "space_group": "P4/mcc", "property": "magnetic ground state among collinear orders", "method": {"name": "r²SCAN", "program": "dft", "known_error": "On metals with no moment on V to Ni or in an f shell in our tests, it told rightly whether a magnet has a net moment or is an antiferromagnet in 4 of 7, gave moments to 7 of 18 that have no magnetic order, and made weak magnets' moments several times too large. Its competing phases and elements may have used any of our builds. Put on one zero, their energies agreed within 0.13 meV per atom in nine of ten, but about one magnetic run in fifty ended in another state."}, "notes": ["The moments are spins alone, and a site's is that within a sphere whose radius is about 0.4 of its atom's shortest bond.", "The values with spin–orbit coupling rest on a further run, with no atom moved and the spins started along c. All the others leave it out."], "caution": "Some of these results are doubtful; see the notes after them.", "values": {"magnetic_order": "ferromagnetic", "kind_of_order_is_decided_in_this_method": false, "net_moment_μB_per_formula_unit": 0.51, "magnetisation_T": 0.053, "site_moments_μB": {"Hf": 0.06}, "spin_polarisation_at_fermi_level_percent": -2, "with_spin_orbit": {"net_spin_moment_μB_per_formula_unit": 0.36}, "without_it_on_the_same_k_points": {"net_spin_moment_μB_per_formula_unit": 0.47}, "list_of_orders": [{"order": "parallel spins", "energy_meV_per_magnetic_atom": 0}, {"order": "no moments", "energy_meV_per_magnetic_atom": 1.9}]}, "structure": {"cell": {"a": 6.546, "c": 5.244}, "sites": [["Hf", "8m", 0.1513, 0.3321, 0], ["Ni", "2a", 0, 0, 0.25], ["Ga", "2c", 0.5, 0.5, 0.25]], "relaxed_in": "r²SCAN", "starting_structure": "a calculated one from the Alexandria database"}, "ground_state": {"method": "r²SCAN", "program": "dft", "energy_above_hull_meV_per_atom": 26}, "notes_on_the_results": {"notes": ["By their coarse meshes of k-points, the list's energies can be several meV off.", "The polarisation is averaged over about 0.1 eV, and is negative since it favours the minority spin.", "The magnetic order is undecided, since the lowest states are too close to rank with confidence. One of them has no moments, and the values are for another. DFT often gives a metal weak moments that the real one lacks, so this one's may not be real.", "No state is clearly lower than this one, of those found from eight collinear starts. The list's distances and energies, per Hf, are from rougher runs with fewer k-points, on the structure relaxed from parallel spins. With the two compared states relaxed and with the full k-points, the best other state lies 1.8 meV per Hf higher. One rougher run, whose opposed spins are slight within the atomic spheres, ended 1.7 meV per Hf below parallel spins, and isn't counted among the other states."]}}